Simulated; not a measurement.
{"formula": "CrPt6Cu5", "space_group": "Immm", "property": "magnetic moments under pressure", "method": {"name": "r²SCAN, from cells of slightly less and more volume with the shape and atoms relaxed, at 0 K", "program": "dft", "known_error": "In our tests of r²SCAN on three strongly magnetic metals, the net moment's fall with pressure was within 12% of the measured one in two of them, but three times too small in YFe₂, and in 29 crystals whose d ln m/d ln V was 1 or more, another meta-GGA found no magnetic order in half, and typically differed by a factor of two in the rest."}, "notes": ["The values leave out spin–orbit coupling.", "The remaining notes are on the crystal's structure and ground state.", "r²SCAN puts the magnetic metals Cr, Fe and Co too low in energy beside many of their compounds, so one that has been made can seem unstable, most of all where that element is among its competing phases.", "r²SCAN can give a metal moments that are too large, or that the real one lacks, and can choose the wrong order."], "caution": "The crystal's structure or ground state is in some doubt; see the notes after the results.", "values": {"log_moment_slope_with_log_volume": 1.04, "hydrostatic_bulk_modulus_GPa": 211}, "structure": {"cell": {"a": 3.887, "b": 7.179, "c": 11.693}, "sites": [["Cr", "2a", 0, 0, 0], ["Pt", "4h", 0, 0.2525, 0.5], ["Pt", "8l", 0, 0.2487, 0.1665], ["Cu", "2d", 0.5, 0, 0.5], ["Cu", "4i", 0, 0, 0.3336], ["Cu", "4j", 0.5, 0, 0.1687]], "relaxed_in": "r²SCAN", "starting_structure": "a calculated one from the Alexandria database"}, "ground_state": {"method": "r²SCAN", "program": "dft", "energy_above_hull_meV_per_atom": 11, "magnetic_order": "antiferromagnetic", "kind_of_order_is_decided_in_this_method": false}, "notes_on_the_results": {"notes": ["With 2% less and more volume (steps of 0.02 in ln V), and the shape and atoms relaxed, in the same magnetic order, the pressure changes by +4.44 and −3.99 GPa, which is a bulk modulus of 211 GPa. Each 1% of volume changes a by 0.26%, b by 0.48% and c by 0.27%.", "The integral of the spin density's size, which is 0.30 μB per atom, changes by −2.09% when squeezed and by +2.05% when stretched, so d ln m/d ln V is 1.04.", "The remaining notes are on the crystal's structure and ground state.", "The magnetic order is undecided, since the lowest states are too close to rank with confidence."]}, "run_times": {"this_property": ["r²SCAN relaxation in a fixed cell, 7 runs (24 atoms, 320 k-points, spin-polarised): from 1.8 min (1 step) to 5.3 min (3 steps) on 16 vCPUs (Intel Xeon), summing to 25 min."]}}